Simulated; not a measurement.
{"formula": "MgNiB4", "space_group": "Cmmm", "property": "plasma frequency and Fermi velocity", "method": {"name": "r²SCAN", "program": "The DFT code and BoltzTraP2 26.3.1", "known_error": "In our tests on 28 metals, its plasma frequencies missed the measured ones by 13% in the median and were mostly too high, most of all in the magnets Fe and FeSn, at 1.7 and 2.6 times the measured."}, "notes": ["BoltzTraP2 interpolated the bands from 325 irreducible k-points. The sums over the Fermi surface are at 300 K, without spin–orbit coupling. The plasma frequency is Drude's, unscreened. All electrons are taken to have one mean free path λ, which isn't calculated. Correlations that make electrons heavier are left out."], "structure": {"cell": {"a": 7.144, "b": 9.081, "c": 3.189}, "sites": [["Mg", "4i", 0, 0.1968, 0], ["Ni", "4g", 0.3208, 0, 0], ["B", "4h", 0.1237, 0, 0.5], ["B", "4j", 0, 0.4054, 0.5], ["B", "8q", 0.2237, 0.3429, 0.5]], "relaxed_in": "r²SCAN", "starting_structure": "a calculated one from the Alexandria database"}, "values": {"plasma_frequency_eV": 3.75, "rms_fermi_velocity_1e5_m_per_s": 3.94, "resistivity_times_mean_free_path_1e-16_ohm_m2": 15.3, "lowest_plasma_frequency_eV": 2.72, "highest_plasma_frequency_eV": 4.32, "resistivity_times_mean_free_path_along_best_axis_1e-16_ohm_m2": 11.7, "resistivity_times_mean_free_path_along_worst_axis_1e-16_ohm_m2": 27.0}, "ground_state": {"method": "r²SCAN", "program": "dft", "energy_above_hull_meV_per_atom": 69, "magnetic_order": "none"}, "notes_on_the_results": {"notes": ["The plasma frequency is 4.32 eV along c, 4.01 along a and 2.72 along b, with a root mean square of 3.75. On their own k-mesh, these sums have 0.30 states per eV and atom at the Fermi level.", "The resistivity times λ is 11.7 × 10⁻¹⁶ Ω m² along a, 13.7 along c and 27.0 along b, with a harmonic mean of 15.3."]}, "run_times": {"this_property": ["r²SCAN single point with band energies, 3 runs (12 atoms, 432 k-points): from 6 s (bands at 126 k-points) to 9 s (bands at 320 k-points) on 16 vCPUs (AMD EPYC), summing to 24 s.", "BoltzTraP2, band interpolation and Boltzmann transport, 2 runs (12 atoms, 4 bands): 5 s (126 irreducible k-points) and 5 s (325 irreducible k-points) on 4 vCPUs (AMD EPYC).", "Together these used 7.1 vCPU-minutes."]}}